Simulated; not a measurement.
{"formula": "Ba4VN4", "space_group": "P-1", "property": "band gap", "method": {"name": "HSE06, without phonons or spin–orbit coupling, but for the values that name the coupling", "program": "dft"}, "notes": ["HSE06's band edges were sought on its k-mesh, at points where the ground state's bands lie at or near their edges, and where its own levels pointed to a narrower gap. So a place that symmetry doesn't fix is usually taken from those bands, and is only rough.", "The change that spin–orbit coupling makes to the gap is from HSE06 made self-consistent with it.", "Coordinates of k are in the reciprocal axes of the conventional cell."], "structure": {"cell": {"a": 6.666, "b": 7.185, "c": 9.863, "alpha": 69.52, "beta": 75.48, "gamma": 69.77}, "sites": [["Ba", "2i", 0.0858, 0.2429, 0.4439], ["Ba", "2i", 0.1733, 0.1803, 0.0277], ["Ba", "2i", 0.3893, 0.6968, 0.8543], ["Ba", "2i", 0.4, 0.3012, 0.6585], ["V", "2i", 0.1768, 0.685, 0.2187], ["N", "2i", 0.0599, 0.0944, 0.7839], ["N", "2i", 0.1336, 0.4949, 0.1542], ["N", "2i", 0.245, 0.5538, 0.4046], ["N", "2i", 0.4143, 0.7601, 0.1027]], "relaxed_in": "r²SCAN", "starting_structure": "a calculated one from the Materials Project"}, "values": {"band_gap_eV": 0.37, "gap_type": "indirect", "valence_top_at": "zone-boundary point k = (0.5, 0.5, 0)", "conduction_bottom_at": "near k = (−0.24, 0.34, 0.55)", "least_direct_gap_eV": 0.46, "least_direct_gap_at": "near k = (0.29, 0.6, 0.35)", "band_gap_with_spin_orbit_eV": 0.36, "conduction_bottom_with_spin_orbit_at": "near k = (0.24, 0.65, 0.42)", "least_direct_gap_with_spin_orbit_eV": 0.47}, "ground_state": {"method": "r²SCAN", "program": "dft", "energy_above_hull_meV_per_atom": 26, "band_gap_eV": 0.16, "magnetic_order": "none"}, "notes_on_the_results": {"on_the_method": {"known_error": "In our tests on 27 semiconductors to which it gave under 1 eV, HSE06 missed the measured gap by 0.2 eV on average."}}, "run_times": {"this_property": ["HSE06 single point with band energies, 3 runs (18 atoms, 48 k-points): from 40 s (bands at 8 k-points) to 54 s (bands at 14 k-points) on 32 vCPUs (AMD EPYC), summing to 2.4 min.", "HSE06 single point with band energies, 3 runs (18 atoms, 12 k-points): from 41 s (bands at 10 k-points) to 49 s (bands at 15 k-points) on 16 vCPUs (AMD EPYC), summing to 2.2 min.", "HSE06 single point (18 atoms, 48 k-points): 2.8 min on 32 vCPUs (AMD EPYC).", "HSE06 single point (18 atoms, 12 k-points): 79 s on 16 vCPUs (AMD EPYC).", "r²SCAN+SOC single point with band energies (18 atoms, 48 k-points, with a search for the band edges over many further k-points): 30 s on 16 vCPUs (AMD EPYC).", "HSE06+SOC single point with band energies, 3 runs (18 atoms, 12 k-points): from 2.2 min (bands at 5 k-points) to 4.0 min (bands at 15 k-points) on 32 vCPUs (AMD EPYC), summing to 10 min.", "Together these used 9.3 vCPU-hours."]}}